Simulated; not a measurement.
{"formula": "TeS", "space_group": "P1", "property": "relaxed structure and formation energy", "method": {"name": "r²SCAN+rVV10", "program": "dft", "known_error": "On crystals of molecules or chains in our tests, it missed measured formation enthalpies by 0.07 eV per atom and volumes by 3% on average. Its competing phases and elements may have used one too. Put on one zero, their energies agreed within 0.13 meV per atom in nine of ten, but about one magnetic run in fifty ended in another state."}, "notes": ["A learned potential took the relaxation's first steps, and DFT finished it. No distortion of lower symmetry was looked for, except any that an order of spins or orbitals brings, so the crystal may be unstable against one.", "The values with spin–orbit coupling rest on a further run, with no atom moved. All the others leave it out.", "The hull is built from a list of measured and predicted phases of these elements, in the same method. Most of those were relaxed by a learned potential and then loosely by DFT, which in a few left the potential's cell as it was.", "A label such as Te1 counts that element's sites, in the structure's order.", "The formation energy is relative to trigonal Te and orthorhombic S₈.", "Our list of phases has no other structure of this formula, so none was compared.", "Without spin–orbit coupling, a narrow gap in r²SCAN+rVV10 of a compound of Sb, Te, Hg or Tl can be too wide as well as too narrow.", "With spin–orbit coupling a gap in r²SCAN+rVV10 is usually too narrow, so it needn't be nearer the real one than the gap without."], "structure": {"cell": {"a": 4.274, "b": 4.384, "c": 10.332, "alpha": 89.4, "beta": 89.12, "gamma": 62.41}, "sites": [["Te", "1a", 0, 0, 0], ["Te", "1a", 0.0013, 1.0016, 0.524], ["Te", "1a", 0.7335, 0.7283, 0.3352], ["S", "1a", 0.5356, 0.1928, 0.1678], ["S", "1a", 0.5262, 0.2045, 0.6948], ["S", "1a", 0.725, 0.8136, 0.8319]], "relaxed_in": "r²SCAN+rVV10", "before_relaxation": {"source": "a guess, made by putting other elements into another crystal's structure, and relaxing or resizing it with learned potentials", "space_group": "P1", "cell": {"a": 4.322, "b": 4.555, "c": 10.252, "alpha": 88.69, "beta": 89.03, "gamma": 64.25}, "sites": [["Te", "1a", 0, 0, 0], ["Te", "1a", 0.0231, 0.9905, 0.521], ["Te", "1a", 0.7469, 0.7292, 0.335], ["S", "1a", 0.5491, 0.1813, 0.168], ["S", "1a", 0.5496, 0.1904, 0.6898], ["S", "1a", 0.727, 0.8229, 0.8301]]}}, "values": {"formation_energy_eV_per_atom": 0.038, "energy_above_hull_meV_per_atom": 38, "cohesive_energy_eV_per_atom": 2.75, "band_gap_eV": 1.01, "gap_is_direct": false, "least_direct_gap_eV": 1.32, "density_g_per_cm3": 4.64, "volume_Å3_per_atom": 28.6, "magnetic_order": "none", "formation_energy_with_spin_orbit_eV_per_atom": 0.039, "band_gap_with_spin_orbit_eV": 0.88, "least_direct_gap_with_spin_orbit_eV": 1.24, "dimensions_of_bonding": 1, "is_polar": true, "nearest_neighbours_Å": {"S–S": 2.07, "Te–S": 2.46}, "neighbours": {"Te1": "2 S at 2.46 Å (100° apart)", "Te2": "1 S at 2.51 Å and 1 Te at 2.82 Å (S–Te–Te 103°)", "Te3": "1 S at 2.50 Å and 1 Te at 2.82 Å (S–Te–Te 101°)", "S1": "2 Te at 2.46 and 2.50 Å (107° apart)", "S2": "1 S at 2.07 Å and 1 Te at 2.51 Å (S–S–Te 103°)", "S3": "1 S at 2.07 Å and 1 Te at 2.46 Å (S–S–Te 107°)"}, "lowest_mixture_of_other_formulas": [{"formula": "S", "share_of_atoms": 0.5}, {"formula": "Te", "share_of_atoms": 0.5}], "energy_above_that_mixture_meV_per_atom": 38}, "notes_on_the_results": {"notes": ["The strongest bonds, judged by their lengths, form chains, and the shortest contact between those is Te–S at 3.29 Å.", "The relaxed crystal is itself among the listed phases, one built by analogy with a form of TeSe.", "No moments survive from a start with parallel spins.", "The band gap is indirect, from a point near k = (−0.4, 0.14, 0.09) to Γ. The least direct gap lies at Γ. Here k is in the reciprocal axes of the conventional cell."]}, "run_times": {"relaxation_and_ground_state": ["The learned potential PET-MAD, first guess at the structure, which DFT may not use (6 atoms): 12 s on 4 vCPUs (AMD EPYC).", "r²SCAN+rVV10 single point, 2 runs (6 atoms): 5 s (40 k-points) and 11 s (50 k-points, spin-polarised) on 4 vCPUs (AMD EPYC).", "r²SCAN+rVV10 relaxation, 3 runs (6 atoms): from 9 s (50 k-points, 7 steps) to 23 s (252 k-points, 7 steps) on 16 vCPUs (AMD EPYC), summing to 43 s.", "r²SCAN+rVV10 single point with band energies (6 atoms, 50 k-points, bands at 171 k-points): 10 s on 16 vCPUs (AMD EPYC).", "r²SCAN+rVV10 single point with band energies, 5 runs (6 atoms, 50 k-points): from 6 s (bands at 15 k-points) to 10 s (bands at 45 k-points) on 4 vCPUs (AMD EPYC), summing to 38 s.", "r²SCAN+rVV10+SOC single point with band energies, 2 runs (6 atoms, 40 k-points): 8 s (bands at 13 k-points) and 12 s (with a search for the band edges over many further k-points) on 16 vCPUs (AMD EPYC).", "Together these used 24 vCPU-minutes."]}}